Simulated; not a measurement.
{"formula": "Ag2WO4", "space_group": "Pnnm", "property": "the optical frequencies, with the atoms that move in each", "method": {"name": "lattice dynamics at Γ, starting from the crystal as relaxed in PBE0", "program": "our DFT code", "run_in": "PBE0", "as_run": ["Our DFT code calculated the vibrations at Γ by perturbation theory in PBE0, for the relaxed crystal. The force constants come from a coarser k-mesh than usual, and are corrected by the change that r²SCAN shows between the two."], "in_general": "The harmonic frequencies at the zone centre of the primitive cell are calculated in the ground state's own method and magnetic order, for a metal or an insulator. They leave out the longitudinal shift, anharmonicity and the rest of the zone, so they can't show that a crystal is stable. Against 15 or more crystals' measurements, r²SCAN's and HSE06's highest frequency was typically 2 or 3% off, more if soft. Our DFT code gives the force constants, or VASP the forces on displaced atoms, from which our own scripts take them. The scripts impose the crystal's symmetry and the acoustic sum rule, and find the modes."}, "notes": ["Our DFT code calculated the vibrations at Γ by perturbation theory in PBE0, for the relaxed crystal. The force constants come from a coarser k-mesh than usual, and are corrected by the change that r²SCAN shows between the two."], "caution": "Some of these results are doubtful; see the notes after them.", "structure": {"cell": {"a": 5.932, "b": 10.572, "c": 12.758}, "sites": [["Ag", "2a", 0, 0, 0], ["Ag", "2c", 0, 0.5, 0], ["Ag", "4e", 0, 0, 0.3093], ["Ag", "8h", 0.0022, 0.2484, 0.1691], ["W", "4f", 0, 0.5, 0.361], ["W", "4g", 0.4945, 0.2602, 0], ["O", "4g", 0.2544, 0.362, 0], ["O", "4g", 0.3449, 0.9132, 0], ["O", "8h", 0.1576, 0.1812, 0.3927], ["O", "8h", 0.1843, 0.6406, 0.3941], ["O", "8h", 0.1894, 0.4224, 0.2749]], "relaxed_in": "PBE0", "starting_structure": "a calculated one from the Materials Project"}, "values": {"lowest_optical_vibration_at_Γ_in_cm⁻¹": -25, "highest_vibration_at_Γ_without_the_longitudinal_shift_in_cm⁻¹": 925}, "notes_on_the_results": {"notes": ["Optical vibrations at Γ in cm⁻¹, each with the element that has the largest share of its kinetic energy: 25i (39% W), 22i (42% W), 21 (53% Ag), 25 (83% Ag), 29 (78% Ag), 30 (46% Ag), 30 (47% Ag), 31 (84% Ag), 34 (94% Ag), 37 (89% Ag), 38 (95% Ag), 39 (90% Ag), 39 (52% Ag), 40 (87% Ag), 41 (99% Ag), 42 (97% Ag), 42 (90% Ag), 43 (76% Ag), 45 (90% Ag), 45 (98% Ag), 46 (50% Ag), 47 (97% Ag), 47 (96% Ag), 47 (83% Ag), 48 (96% Ag), 50 (92% Ag), 52 (81% Ag), 53 (87% Ag), 53 (90% Ag), 54 (93% Ag), 54 (85% Ag), 56 (59% Ag), 57 (89% Ag), 59 (78% Ag), 61 (58% Ag), 62 (87% Ag), 62 (66% Ag), 70 (77% Ag), 73 (78% Ag), 75 (67% W), 78 (81% Ag), 80 (66% Ag), 82 (93% Ag), 85 (77% Ag), 85 (83% Ag), 96 (94% Ag), 101 (95% Ag), 105 (68% Ag), 105 (72% O), 107 (63% Ag), 111 (77% Ag), 113 (69% Ag), 113 (62% O), 114 (49% W), 115 (56% W), 116 (62% W), 116 (53% W), 122 (47% Ag), 122 (45% Ag), 130 (49% W), 132 (46% Ag), 135 (49% O), 140 (60% O), 149 (67% O), 149 (76% O), 153 (83% O), 159 (75% O), 176 (54% O), 178 (54% Ag), 179 (50% Ag), 180 (44% W), 183 (60% W), 184 (59% W), 185 (45% W), 186 (74% O), 189 (52% O), 191 (94% O), 196 (66% O), 198 (95% O), 199 (71% O), 205 (72% O), 207 (53% O), 210 (61% O), 216 (71% O), 221 (75% O), 240 (39% W), 241 (40% W), 247 (96% O), 248 (97% O), 252 (92% O), 268 (95% O), 278 (83% O), 285 (87% O), 309 (89% O), 309 (94% O), 312 (96% O), 315 (98% O), 316 (95% O), 318 (94% O), 320 (97% O), 320 (93% O), 324 (93% O), 325 (92% O), 330 (83% O), 331 (89% O), 332 (84% O), 334 (96% O), 339 (95% O), 341 (89% O), 344 (98% O), 358 (93% O), 366 (92% O), 369 (97% O), 375 (94% O), 377 (94% O), 378 (93% O), 383 (96% O), 390 (94% O), 390 (98% O), 392 (93% O), 393 (92% O), 397 (94% O), 404 (93% O), 416 (98% O), 425 (97% O), 437 (96% O), 442 (96% O), 476 (99% O), 477 (99% O), 480 (100% O), 481 (100% O), 515 (99% O), 516 (99% O), 582 (94% O), 588 (97% O), 589 (94% O), 598 (94% O), 601 (94% O), 604 (97% O), 646 (96% O), 651 (94% O), 678 (96% O), 679 (94% O), 681 (95% O), 715 (95% O), 752 (91% O), 753 (91% O), 769 (92% O), 779 (91% O), 788 (91% O), 790 (92% O), 794 (92% O), 794 (92% O), 805 (90% O), 806 (91% O), 813 (90% O), 818 (90% O), 888 (98% O), 894 (98% O), 897 (97% O), 905 (97% O), 917 (98% O), 918 (98% O), 924 (97% O), 925 (96% O). In a polar crystal these are the transverse frequencies.", "An imaginary frequency means that in PBE0 the crystal would distort along that vibration. Moving the atoms along the vibration at 25i cm⁻¹ would lower the space group to P2_1/c.", "By site, the lowest vibration's kinetic energy is 24% W2, 21% Ag3, 16% O3, 15% W1 and 13% O5.", "With an imaginary vibration, no element's frequency in step with its copies is given, nor the root mean square of all."], "on_the_method": {"caveats": ["An imaginary frequency means that in PBE0 the crystal would distort along that vibration."]}}, "run_times": {"this_calculation": ["Our DFT code, PBE0 DFPT Γ-point phonons with their ground state (56 atoms, 6 k-points): 4.7 h on 32 vCPUs (Intel Xeon).", "Our DFT code, r²SCAN DFPT Γ-point phonons with their ground state, 2 runs (56 atoms): 2.7 min (6 k-points) and 20 min (24 k-points) on 16 vCPUs.", "Together these used 156 vCPU-hours."]}}